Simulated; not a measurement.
{"formula": "Ni12Pt3Zn", "space_group": "P4/mmm", "property": "relaxed structure and formation energy", "method": {"name": "r²SCAN", "program": "dft", "known_error": "On magnetic metals in our tests, it missed measured formation enthalpies by 0.08 eV per atom and volumes by 2% on average. Its competing phases and elements may have used any of our builds. Put on one zero, their energies agreed within 0.13 meV per atom in nine of ten, but about one magnetic run in fifty ended in another state."}, "notes": ["A learned potential took the relaxation's first steps, and DFT finished it. No distortion of lower symmetry was looked for, except any that an order of spins or orbitals brings, so the crystal may be unstable against one.", "The values with spin–orbit coupling rest on a further run, with no atom moved and the spins started along c. All the others leave it out.", "The hull is built from a list of measured and predicted phases of these elements, in the same method. Most of those were relaxed by a learned potential and then loosely by DFT, which in a few left the potential's cell as it was.", "In our tests the cohesive energies of 22 transition metals missed by 0.4 eV per atom on average, and a compound carries its elements' errors in proportion.", "The states at the Fermi level are averaged over about 0.1 eV.", "A label such as Ni1 counts that element's sites, in the structure's order.", "The formation energy is relative to ferromagnetic fcc Ni, fcc Pt and hcp Zn.", "Our list of phases has no other structure of this formula, so none was compared.", "r²SCAN can give a metal moments that are too large, or that the real one lacks, and can choose the wrong order."], "structure": {"cell": {"a": 3.61, "c": 14.312}, "sites": [["Ni", "1a", 0, 0, 0], ["Ni", "1b", 0, 0, 0.5], ["Ni", "2g", 0, 0, 0.2541], ["Ni", "4i", 0, 0.5, 0.1274], ["Ni", "4i", 0, 0.5, 0.38], ["Pt", "1c", 0.5, 0.5, 0], ["Pt", "2h", 0.5, 0.5, 0.2534], ["Zn", "1d", 0.5, 0.5, 0.5]], "relaxed_in": "r²SCAN", "before_relaxation": {"source": "a calculated one from the Alexandria database", "space_group": "P4/mmm", "cell": {"a": 3.639, "c": 14.535}, "sites": [["Ni", "1a", 0, 0, 0], ["Ni", "1b", 0, 0, 0.5], ["Ni", "2g", 0, 0, 0.2538], ["Ni", "4i", 0, 0.5, 0.127], ["Ni", "4i", 0, 0.5, 0.3791], ["Pt", "1c", 0.5, 0.5, 0], ["Pt", "2h", 0.5, 0.5, 0.253], ["Zn", "1d", 0.5, 0.5, 0.5]]}}, "values": {"formation_energy_eV_per_atom": -0.094, "energy_above_hull_meV_per_atom": 30, "cohesive_energy_eV_per_atom": 4.74, "band_gap_eV": 0.0, "states_at_fermi_level_per_eV_per_atom": 1.02, "unenhanced_sommerfeld_coefficient_mJ_per_K2_per_mol_of_atoms": 2.41, "density_g_per_cm3": 12.06, "volume_Å3_per_atom": 11.66, "magnetic_order": "ferromagnetic", "kind_of_order_is_decided_in_this_method": true, "net_moment_μB_per_formula_unit": 9.55, "formation_energy_with_spin_orbit_eV_per_atom": -0.093, "band_gap_with_spin_orbit_eV": 0.0, "states_at_fermi_level_with_spin_orbit_per_eV_per_atom": 1.04, "dimensions_of_bonding": 3, "is_polar": false, "nearest_neighbours_Å": {"Ni–Ni": 2.49, "Ni–Zn": 2.49, "Ni–Pt": 2.55}, "neighbours": {"Ni1, Ni3 and Ni4": "4 Pt at 2.55 to 2.57 Å and 8 Ni at 2.55 to 2.57 Å [cuboctahedron]", "Ni2": "8 Ni at 2.49 Å and 4 Zn at 2.55 Å [cuboctahedron]", "Ni5": "8 Ni (2 at 2.49 and 6 at 2.55 Å), 2 Zn at 2.49 Å and 2 Pt at 2.56 Å [cuboctahedron]", "Pt1 and Pt2": "12 Ni at 2.55 to 2.57 Å [cuboctahedron]", "Zn": "12 Ni (8 at 2.49 and 4 at 2.55 Å) [cuboctahedron]"}, "shortest_distances_of_other_pairs_Å": {"Pt–Zn": 3.53, "Pt–Pt": 3.61, "Zn–Zn": 3.61}, "lowest_mixture_of_other_formulas": [{"formula": "Ni3Pt", "space_group": "Pm-3m", "share_of_atoms": 0.5, "formation_energy_eV_per_atom": -0.09, "structure_is_from": "the Materials Project"}, {"formula": "Ni", "share_of_atoms": 0.375}, {"formula": "PtZn", "space_group": "P4/mmm", "share_of_atoms": 0.125, "formation_energy_eV_per_atom": -0.632, "structure_is_from": "the Materials Project"}], "energy_above_that_mixture_meV_per_atom": 30}, "run_times": {"relaxation_and_ground_state": ["The learned potential PET-OMat, first guess at the structure, which DFT may not use (16 atoms): 12 s on 4 vCPUs (Intel Xeon).", "r²SCAN single point, 26 runs (16 atoms): from 14 s (196 k-points, light settings) to 67 s (196 k-points, spin-polarised, light settings) on 4 vCPUs, summing to 16 min.", "r²SCAN single point, 8 runs (spin-polarised): from 45 s (16 atoms, 1,176 k-points) to 2.6 min (32 atoms, 100 k-points, light settings) on 16 vCPUs, summing to 13 min.", "r²SCAN relaxation, 3 runs (spin-polarised): from 12 s (16 atoms, 200 k-points, 2 steps) to 2.3 min (32 atoms, 100 k-points, 5 steps) on 16 vCPUs (AMD EPYC), summing to 2.8 min.", "r²SCAN single point, with its SCF unconverged, 6 runs (32 atoms, 100 k-points, spin-polarised, light settings): 3.4 to 7.8 min each on 16 vCPUs, summing to 35 min.", "r²SCAN single point, 13 runs (32 atoms, 100 k-points, spin-polarised, light settings): 2.4 to 59 min each on 16 vCPUs, summing to 4.8 h.", "r²SCAN single point, 3 runs (32 atoms, 100 k-points, spin-polarised, light settings): 11 to 16 min each on 32 vCPUs (AMD EPYC), summing to 40 min.", "r²SCAN single point with band energies (16 atoms, 1,176 k-points, bands at 141 k-points, spin-polarised): 66 s on 16 vCPUs (AMD EPYC).", "r²SCAN single point with density of states (16 atoms, 98 k-points, 784-point k-mesh for the density of states, spin-polarised): 21 s on 16 vCPUs (AMD EPYC).", "r²SCAN+SOC single point with density of states (16 atoms, 98 k-points, 784-point k-mesh for the density of states): 2.5 min on 16 vCPUs (Intel Xeon).", "Together these used 114 vCPU-hours."]}}